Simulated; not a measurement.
{"film": "amorphous Ga–Zn oxide (Ga:Zn = 1:2)", "defect": "one added H", "method": "Plane-wave PAW DFT in VASP 6.6.1, with the potentials In_d, Ga_d_GW, Zn, O and H, at 450 eV, in a periodic amorphous cell of about 72 metal atoms, made self-consistent at the one k-point (¼, ¼, ¼). Each run begins with a rough one in PBEsol, which in a charged cell gives a BRMIX warning, as it starts from neutral atoms. Every run is a single point at a structure that r²SCAN relaxed in our DFT code, in a cell that a learned potential had quenched. A defect's structure is a minimum from a search about one site. It needn't be the lowest there, nor its charge the stable one. The cell has one defect for about 100 O, and a uniform background cancels any charge. Its O are matched to the perfect film's by the least movement, which also names any vacant site, and a distance from the defect is from the nearest of that site and its H. r²SCAN and LAK are meta-GGAs, and HSE06 is a screened hybrid. A quadrupole coupling, as NMR sees it, is C_Q = eQV_zz/h, where V_zz is the largest principal value in size of the electric field gradient at the nucleus, with the atoms at rest and no spin. η is that tensor's asymmetry, from 0 to 1, and near 1 the sign of C_Q means little. Q is 2.85783 for ²H, −25.58 for ¹⁷O, 772 for ¹¹⁵In, 107 for ⁷¹Ga and 122 for ⁶⁷Zn, in mb (Pyykkö, Mol. Phys. 116, 1328, 2018), the last good to 8%. The cores are frozen, so their polarisation is left out. The atoms described are any H, any hydroxyl's O, the nearest metal to any H on metal and, where electrons are trapped, the nearby metal or pair of metals whose spheres gain most s electrons in r²SCAN. Beside an H, those must also match the metals that hold the electrons in our DFT code. If that leaves no O or no metal, the most changed one is added, which is that within 4 Å whose 1s level the defect moves most, up or down. In, Ga and Zn count as bonded to O within 2.65, 2.35 and 2.5 Å, and to H within 2.45, 2.2 and 2.25, and H to O within 1.3.", "film's_making": "The film is modelled by 7 cubic, periodic and stoichiometric cells of 156 atoms, with no surface and no hydrogen of their own. A learned potential cooled each from a melt, at 30 K/ps from 1,900 to 700 K, at no pressure. Most compositions were cooled more slowly, but those like this one then tend to crystallise. 1 more of this film's cells was dropped for beginning to crystallise. r²SCAN relaxed the cells to zero pressure, though a cube keeps a shear stress of about 1 GPa, and aged them: it put a vacancy (neutral, and +2) or a proton at each O, or a hydride beside each metal atom, relaxed, undid that and relaxed again, and kept any form that was over 0.04 eV lower with no O–O or metal–metal bond. A wider search can still find lower ones. A sputtered or ALD film isn't made so, and its structure may differ.", "known_errors": "Against PySCF's r²SCAN with all electrons in 11 small molecules, the gradients at In, Ga and Zn were on average 10 to 12% too small with the usual potentials, and 2 to 4% with semicore ones, which free the next s and p shells. With either they were about 4% too small at O, and 3% too large at H. In four cells of amorphous InGaZnO₄, semicore potentials raised In's by 10%, Ga's by 9% and Zn's by 4%. No value here is corrected for that. In five defects' cells with the usual potentials, a cutoff of 600 eV or four k-points moved an element's in r²SCAN by under 1% on average. No larger cell was tried, and no second code has repeated a film.", "lab_check": "Against seven measured couplings of Zn, Ga and O in crystalline oxides and hydroxides, r²SCAN's median miss was 20%, which misses our bar of 15%, LAK's 20% and HSE06's 18%. r²SCAN's were 20 to 26% too small at three Ga, 43% at the one Zn, and up to 17% too large at three O. With semicore potentials, which we tried afterwards, its median miss was 18%. We found none at In or H, or in a film.", "series": "Quadrupole couplings: added H atoms in amorphous Ga–Zn oxide (Ga:Zn = 1:2)", "cell": {"name": "cell 3, site 128", "atoms_with_no_defect": "Ga24 Zn48 O84", "side_Å": 12.61, "film's_density_g/cm³": 5.14}, "charge": "−1", "hydrogen_is": "H on metal", "atoms_within_4_Å_of_the_defect_or_described_below,_by_their_numbers_in_this_cell,_xyz_in_Å": "H 156: 0.00 0.00 0.00; Zn 61: 0.45 -0.91 -1.23; Zn 57: 0.26 -0.88 1.74; O 120: -1.68 -0.54 1.62; Zn 50: 0.44 2.19 -0.98; Ga 9: -2.16 0.96 0.66; O 128: 2.40 -0.35 -1.16; O 94: 2.04 -0.10 1.81; O 100: -1.09 2.50 0.25; O 92: 0.44 1.11 -2.64; Ga 3: 2.85 0.58 0.33; O 105: -2.68 0.77 -1.11; O 104: 2.09 2.29 0.08; O 109: -0.86 -1.31 -2.73; O 99: -0.31 -2.85 1.41; O 77: 1.11 -2.73 -1.28; Ga 16: -2.03 -2.29 1.05; Zn 49: -1.55 0.71 -2.88; Zn 32: 2.30 0.51 -2.99; O 112: -2.69 -2.67 -0.61", "about_this_form": ["This form came from a search for H on metal, which usually isn't the lowest at this charge: in r²SCAN a hydroxyl beside a metal–metal bond is often lower.", "The film doesn't go back once this defect is undone, so its changes include a lasting rearrangement."], "nuclei": [{"nucleus": "²H of atom 156", "is": "an H on metal", "neighbours_(and_how_many_O_each_metal_has)": "Zn at 1.60 Å (4 O), Zn at 1.97 Å (4 O); nearest O at 2.40 and 2.69 Å", "C_Q_MHz": {"r²SCAN": 0.055, "LAK": 0.056, "HSE06": 0.056}, "η": {"r²SCAN": 0.3, "LAK": 0.3, "HSE06": 0.33}}, {"nucleus": "¹⁷O of atom 120", "is": "the most changed O within 4 Å", "neighbours_(and_how_many_O_each_metal_has)": "Ga at 1.85 Å (4 O), Ga at 1.88 Å (4 O), Zn at 1.97 Å (4 O)", "from_the_defect_Å": 2.4, "in_the_perfect_film": "Ga at 1.87 Å (4 O), Ga at 1.97 Å (4 O), Zn at 2.00 Å (4 O), Zn at 2.19 Å (5 O)", "moved_from_there_Å": 1.29, "in_the_perfect_film_in_r²SCAN": {"C_Q_MHz": 1.97, "η": 0.37}, "C_Q_MHz": {"r²SCAN": 4.36, "LAK": 4.19, "HSE06": 4.48}, "η": {"r²SCAN": 0.45, "LAK": 0.41, "HSE06": 0.49}}, {"nucleus": "⁶⁷Zn of atom 61", "is": "the nearest metal to an H on metal", "neighbours": "O at 1.94, 2.03, 2.04 and 2.47 Å; H at 1.60 Å; nearest metal Zn at 2.92 Å", "from_the_defect_Å": 1.6, "in_the_perfect_film": "O at 1.94, 2.00, 2.07, 2.08 and 2.19 Å; nearest metal Zn at 2.84 Å", "moved_from_there_Å": 0.19, "in_the_perfect_film_in_r²SCAN": {"C_Q_MHz": 25.1, "η": 0.85}, "C_Q_MHz": {"r²SCAN": 24.5, "LAK": 25.0, "HSE06": 24.8}, "η": {"r²SCAN": 0.73, "LAK": 0.73, "HSE06": 0.78}}], "other_atoms_within_4_Å": {"columns": "the atom (and its neighbours), its distance from the defect in Å, C_Q in MHz in the perfect film in r²SCAN, the same here in r²SCAN, LAK and HSE06, and η here in r²SCAN", "rows": ["Zn 57 (4 O and 1 H, was 4 O) 1.97 39.9 -25.9 -26.2 -26.8 0.71", "Zn 50 (4 O) 2.44 14.9 19.6 20.2 19.7 0.42", "Ga 9 (4 O) 2.46 -15.4 22.7 22.7 23.2 0.64", "O 128 (GaZn3) 2.69 -2.13 -2.38 -2.25 -2.52 0.43", "O 94 (Ga2Zn) 2.73 4.69 4.76 4.29 4.98 0.33", "O 100 (GaZn3) 2.74 -2.18 -2.51 -2.41 -2.59 0.44", "O 92 (Zn5, was Zn4) 2.90 1.53 -1.07 -1.08 -1.10 0.84", "Ga 3 (4 O) 2.93 -14.3 15.2 15.2 16.0 0.78", "O 105 (Ga2Zn, was Ga2Zn2) 3.00 3.42 5.00 4.71 5.20 0.37", "O 104 (Ga2Zn2) 3.10 -3.00 -3.09 -2.93 -3.21 0.86", "O 109 (GaZn3) 3.15 3.26 2.50 2.42 2.60 0.70", "O 99 (GaZn2) 3.20 -4.70 -4.11 -3.78 -4.27 0.72", "O 77 (GaZn3, was GaZn2) 3.22 4.66 3.62 3.42 3.75 0.50", "Ga 16 (4 O) 3.24 25.3 12.9 13.0 13.5 0.90", "Zn 49 (5 O) 3.35 20.0 -10.3 -10.5 -10.3 0.48", "Zn 32 (5 O) 3.80 -10.4 -9.1 -9.2 -9.2 0.33", "O 112 (Ga2Zn) 3.84 5.67 5.99 5.63 6.15 0.84"]}, "run_times": ["r²SCAN ground state, with core levels and field gradients, in VASP, 2 runs (156 to 157 atoms): 479 to 485 s each on 16 vCPUs (AMD EPYC, Intel Xeon).", "LAK ground state, with core levels and field gradients, in VASP (157 atoms): 666 s on 16 vCPUs (Intel Xeon).", "HSE06 ground state, with core levels and field gradients, in VASP (157 atoms): 3,773 s on 16 vCPUs (AMD EPYC)."]}